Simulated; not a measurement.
{"formula": "LaAuSn", "space_group": "P6_3mc", "property": "Mössbauer parameters", "of": {"nucleus": "119Sn"}, "method": {"name": "r²SCAN", "program": "dft", "known_error": "In our tests its isomer shifts missed 27 measured ones by 0.12 mm/s on average, and its splittings were typically a quarter off, and too large for tin(II)."}, "notes": ["The parameters are for atoms at rest. The splitting has the sign of eQVzz, for the excited nucleus's tabulated quadrupole moment Q of −132 mb (Stone, IAEA, INDC(NDS)-0833, 2021).", "The isomer shift is against CaSnO₃ or SnO₂, from the density at the nucleus by a straight line that is fitted to measured shifts. How well it ranks similar crystals hasn't been tested.", "Spin–orbit coupling is left out, which can move the gradients at and beside Au and Sn. In our tests it moved some heavy elements' by next to nothing, and Bi's in Bi₂Se₃ by over half."], "caution": "The crystal's structure or ground state is in some doubt; see the notes after the results.", "values": {"sites": {"Sn": {"isomer_shift_mm_per_s": 1.84, "quadrupole_splitting_mm_per_s": -0.19, "Vzz_1e21_V_per_m2": 2.3, "asymmetry": 0, "Vzz_axis": "along c"}}}, "structure": {"cell": {"a": 4.759, "c": 8.074}, "sites": [["La", "2a", 0, 0, 0], ["Au", "2b", "1/3", "2/3", 0.2035], ["Sn", "2b", "1/3", "2/3", 0.7753]], "relaxed_in": "r²SCAN", "starting_structure": "a calculated one from the Materials Project"}, "ground_state": {"method": "r²SCAN", "program": "dft", "energy_above_hull_meV_per_atom": 0, "magnetic_order": "none"}, "notes_on_the_results": {"notes": ["By Löwdin's projections, Sn's valence shell holds 1.44 s and 3.21 p electrons, of which the p orbital along the axis of Vzz holds 1.06 electrons, and the two across it 1.08 each on average. These counts move charge from anions to cations, so they compare only between sites with like neighbours, and to about 0.03 electron. So small an imbalance says little about the gradient. In a few test crystals an s electron was worth about +3.6 mm/s of shift, and a p electron −0.4.", "The remaining notes are on the crystal's structure and ground state.", "The ground state's bands, in r²SCAN, touch or overlap only slightly, and that functional can close a real gap.", "Spin–orbit coupling takes the ground state's density of states at the Fermi level from 0.11 to 0.08 per eV per atom."]}, "run_times": {"this_property": ["r²SCAN single point with electric field gradients, 2 runs (6 atoms): 33 s (1,568 k-points) and 57 s (2,890 k-points) on 4 vCPUs (Intel Xeon).", "r²SCAN single point (6 atoms, 726 k-points): 27 s on 4 vCPUs (Intel Xeon).", "Together these used 7.8 vCPU-minutes."]}}